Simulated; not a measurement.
{"formula": "Sc4FeAl", "space_group": "C2/c", "property": "electric field gradients and quadrupole couplings", "method": {"name": "r²SCAN", "program": "dft", "known_error": "In our tests on 74 crystals, none a known magnet or with a U, 83 quadrupole couplings lay typically 10% from the measured ones, but small ones can be far off, and in four salts with nearly degenerate d orbitals Fe's Mössbauer splittings were mostly 1.6 to 3 times too large."}, "notes": ["The gradients are for atoms at rest. Vzz is the tensor's principal value of largest size. A coupling is the size of eQVzz/h, for the isotope's tabulated quadrupole moment Q (Stone, IAEA, INDC(NDS)-0833, 2021). A site's number counts its element's sites in the structure's order.", "The gradients are those of the magnetic state, whose order, uneven filling of the orbitals or slight distortion can give a site a gradient or an asymmetry that the structure's symmetry forbids. Where it makes a site's atoms differ, the largest is given. An NQR line leaves out the hyperfine field of that order, which would split it.", "The remaining notes are on the crystal's structure and ground state.", "r²SCAN puts the magnetic metals Cr, Fe and Co too low in energy beside many of their compounds, so one that has been made can seem unstable, most of all where that element is among its competing phases.", "r²SCAN can give a metal moments that are too large, or that the real one lacks, and can choose the wrong order."], "caution": "Some of these results are doubtful; see the notes after them.", "structure": {"cell": {"a": 8.145, "b": 12.372, "c": 5.379, "beta": 109.92}, "sites": [["Sc", "8f", 0.1122, 0.1729, 0.0615], ["Sc", "8f", 0.2118, 0.4256, 0.3565], ["Fe", "4e", 0, 0.0006, 0.25], ["Al", "4e", 0, 0.6272, 0.25]], "relaxed_in": "r²SCAN", "starting_structure": "a calculated one from the Alexandria database"}, "values": {"sites": {"Sc1": {"Vzz_1e21_V_per_m2": -2.3, "asymmetry": 0.39, "isotope": "45Sc", "quadrupole_coupling_size_MHz": 12.2, "highest_NQR_line_MHz": 2.58}, "Sc2": {"Vzz_1e21_V_per_m2": 1.88, "asymmetry": 0.41, "isotope": "45Sc", "quadrupole_coupling_size_MHz": 10.0, "highest_NQR_line_MHz": 2.11}, "Fe": {"Vzz_1e21_V_per_m2": -4.02, "asymmetry": 0.3}, "Al": {"Vzz_1e21_V_per_m2": 1.53, "asymmetry": 0.85, "Vzz_axis": "at 69° to its shortest bond (to Sc)", "isotope": "27Al", "quadrupole_coupling_size_MHz": 5.42, "highest_NQR_line_MHz": 1.47}}}, "ground_state": {"method": "r²SCAN", "program": "dft", "energy_above_hull_meV_per_atom": 112, "magnetic_order": "antiferromagnetic", "kind_of_order_is_decided_in_this_method": false}, "notes_on_the_results": {"notes": ["By Löwdin's projections, Al's p orbital along the axis of Vzz holds 0.97 electrons, and the two across it 1.01 each on average. These counts move charge from anions to cations, so they compare only between sites with like neighbours, and to about 0.03 electron. In our tests an imbalance of under 0.2 electron followed the gradient poorly.", "At Sc1, Sc2 and Fe, a coarser mesh of k-points may change the gradient by up to a quarter, or by 0.04 × 10²¹ V/m² where it is small.", "Where the asymmetry is near 1, Vzz's sign and axis say little.", "The remaining notes are on the crystal's structure and ground state.", "The magnetic order is undecided, since the lowest states are too close to rank with confidence."]}, "run_times": {"this_property": ["r²SCAN single point with electric field gradients, 2 runs (24 atoms, spin-polarised): 1.9 min (180 k-points) and 2.6 min (384 k-points) on 16 vCPUs (AMD EPYC).", "r²SCAN single point (24 atoms, 180 k-points, spin-polarised): 2.0 min on 16 vCPUs (AMD EPYC).", "Together these used 1.7 vCPU-hours."]}}